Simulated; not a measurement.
{"formula": "Y3Pd3Ag2", "space_group": "P6_3/mcm", "property": "orbital make-up of the electronic states", "method": {"name": "r²SCAN, with Löwdin's projections of the states", "program": "our DFT code", "known_error": "In our tests on 61 crystals, our DFT code and VASP agreed within 0.05 eV on a centre and 1 point on a share nine times in ten, but another choice of orbitals often changes a share by 10 to 60% of itself, and typically moves a centre by 0.1 eV, or by 0.3 for an early metal's d and 0.7 for a metal's p."}, "notes": ["Our DFT code projects the states on free atoms' orbitals, made orthogonal by Löwdin's method, and our own script averages over energy, so counts and shares are approximate.", "A shell's centre is the mean energy of the middle 80% of its filled states, over all its element's atoms, and its marks are the means around their 10% and 90% points. Its count includes its share of the bonds, so a formally empty shell has one too.", "Energies are from the Fermi level, and states are counted down to −12 eV, or −17 for Y 4d. A shell may have gaps between its marks, so its centre is a mean and needn't be a level. Weight in a distant band can pull a mark far out, and the centre too.", "Densities of states are of both spins, and are converged to about 5%, except beside narrow peaks and in dips. Those at the Fermi level are averaged over about 0.1 eV, so beside a steep edge they take in its tail.", "The rest of the states lies in shells that aren't named, such as most elements' outer s, or in no orbital, as between the atoms. Most metals' empty p shells aren't projected on, so their neighbours' counts and shares take in part of that weight.", "The d shell of Y is wide enough to take in part of the neighbours' states, so its weight in the filled states and at the Fermi level can be too high."], "structure": {"cell": {"a": 8.403, "c": 5.625}, "sites": [["Y", "6g", 0.2833, 0, 0.25], ["Pd", "6g", 0.62, 0, 0.25], ["Ag", "4d", "1/3", "2/3", 0]], "relaxed_in": "r²SCAN", "starting_structure": "a calculated one from the Alexandria database"}, "values": {"filled_shells": {"Y 4d": {"electrons_per_atom": 1.9, "centre_eV": -2.2, "lower_mark_eV": -4.7, "upper_mark_eV": -0.2}, "Pd 4d": {"electrons_per_atom": 9.3, "centre_eV": -3.27, "lower_mark_eV": -4.4, "upper_mark_eV": -2.5}, "Ag 4d": {"electrons_per_atom": 9.8, "centre_eV": -4.81, "lower_mark_eV": -5.6, "upper_mark_eV": -3.1}}, "states_at_the_fermi_level_per_eV_per_atom": 0.66, "mean_states_per_eV_per_atom_in_ranges_from_the_fermi_level": {"−1.5 to 0 eV": 0.44, "−0.3 to 0 eV": 0.58, "0 to 0.3 eV": 0.57, "0 to 1.5 eV": 0.64}, "shares_at_the_fermi_level_percent": {"Y 4d": 58, "Pd 4d": 8, "Ag 4d": 3, "the rest": 31}, "states_at_the_fermi_level_per_eV_per_atom_of_its_element": {"Y 4d": 1.02, "Pd 4d": 0.14, "Ag 4d": 0.086}}, "ground_state": {"method": "r²SCAN", "program": "our DFT code", "energy_above_hull_meV_per_atom": 91, "magnetic_order": "none"}, "notes_on_the_results": {"notes": ["Within 1.5 eV of the Fermi level the density of states, per eV and atom and averaged over about 0.1 eV, is highest (0.92) at +0.60 eV. Within 1.5 eV of the Fermi level it is lowest (0.21) at −1.30 eV."]}, "run_times": {"this_property": ["Our DFT code, r²SCAN single point with density of states (16 atoms, 175 k-points, 972-point k-mesh for the density of states): 34 s on 16 vCPUs (Intel Xeon)."]}}